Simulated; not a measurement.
{"formula": "BaFeSi4O10", "space_group": "P4/ncc", "property": "the elastic constants, and the bulk, shear and Young's moduli", "method": {"name": "small strains, starting from the crystal as relaxed in RPBE", "program": "our DFT code", "run_in": "RPBE", "as_run": ["Our DFT code strained the relaxed crystal, in RPBE."], "by_quantity": ["bulk modulus: RPBE, Hill's mean"], "in_general": "The cell is strained slightly along each independent direction, its atoms are relaxed, and the elastic constants are read from the stresses, in the ground state's own method and magnetic order. The moduli are Hill's means for a dense polycrystal at 0 K. They say how a perfect crystal gives at first, and nothing of when it yields or breaks. Our DFT code, VASP or ABINIT gives the forces and stresses, and our own scripts fit the constants to them. Outside our DFT code they also relax the atoms, and they correct VASP's stress for its cutoff."}, "notes": ["Our DFT code strained the relaxed crystal, in RPBE."], "values": {"bulk_modulus_in_GPa": 74, "shear_modulus_in_GPa": 26, "Young's_modulus_in_GPa": 69}, "structure": {"origin_choice": 2, "cell": {"a": 7.648, "c": 16.751}, "sites": [["Ba", "4b", 0.75, 0.25, 0], ["Fe", "4c", 0.25, 0.25, 0.096], ["Si", "16g", 0.0154, 0.0688, 0.3435], ["O", "8f", 0.5316, 0.4684, 0.25], ["O", "16g", 0.0031, 0.2179, 0.8612], ["O", "16g", 0.0208, 0.1168, 0.0936]], "relaxed_in": "RPBE", "starting_structure": "a measured one from the Crystallography Open Database"}, "notes_on_the_results": {"notes": ["Elastic constants in GPa (atoms relaxed under strains of about 1%, x along a and y in the plane of a and b): C₁₁ = 154, C₁₂ = 66.4, C₁₃ = 44.5, C₃₃ = 86.5, C₄₄ = 14.1, C₆₆ = 36.3.", "A polycrystal, by Hill's mean: bulk modulus 74.2 GPa, shear modulus 25.6 GPa, Young's modulus 69.0 GPa, Poisson's ratio 0.35."]}, "run_times": {"this_calculation": ["Our DFT code, RPBE relaxation in a fixed cell for the elastic constants, 5 runs (64 atoms, 18 k-points, spin-polarised): from 31 s (3 steps) to 94 s (6 steps) on 16 vCPUs (AMD EPYC), summing to 4.8 min."]}}